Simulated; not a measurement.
{"material": "amorphous Ge₂₇Se₄₈S₂₅", "family": "selector and phase-change alloys", "design": {"base": "Se", "second": "Ge", "second_percent": 27, "third": "S", "third_percent": 25, "fourth": null, "fourth_percent": 0}, "nominal_atomic_percent": {"Ge": 27.0, "S": 25.0, "Se": 48.0}, "method": "A learned potential (a NEP) cooled 6 melts of about 100 atoms (starting temperature 1200 K) at 0.7 K/ps, under 0.3 GPa, and another, PET-MAD, annealed them. r²SCAN+rVV10 then relaxed each glass's atoms and volume at 0 K. The melts were cooled under a load, which was chosen to bring six trial glasses near their measured densities. So fast a quench leaves more disorder than a real glass has, and the composition may really crystallise or unmix. VASP then calculated the cells in r²SCAN+rVV10 at one k-point, without spin. A cell counts as relaxed if no force is over 0.15 eV/Å. A learned potential proposes how the ions follow a strain or a field, and directions in which it slides are pinned. That can leave one cell's modulus a fifth too high. The moduli are Voigt's averages, an upper bound. Neighbours are counted within 0.4 Å of the sum of their covalent radii but not across four-membered rings, and their means are over the atoms. The mean bond length averages each kind of bond's median. The formation energy is from the elements' crystals and molecules, whose runs had their own cutoff and k-meshes, with no correction. The electrons' responses are plain r²SCAN's. The spectrum is of independent electrons on a finer mesh, with the empty bands raised by HSE06's shift. Tauc's line is fitted where α is 100,000 to 400,000 per cm. The index is at 1550 nm, from that spectrum alone. The index leaves out the defects' absorption, below the Tauc gap or under 0.25 eV in r²SCAN. A nearly gapless cell's index can be a fifth from the others'.", "check_against_measurements": {"summary": "Against measurements on chalcogenide films and glasses, this method's mean error, and its root-mean-square error in a change, were: density 3% low and 4% (32 cases, and 1 with no value); Young's modulus 14% low and 20% (32 cases); index 7% high and 11% (18 cases); dielectric constant κ 4% high and 24% (8 cases, and 2 with no value); Tauc gap 22% low and 29% (27 cases). Over amorphous materials of all sorts, they were 1% high and 2% for 50 bond lengths, and 1% high and 13% for 53 coordination numbers. Between like materials the Tauc gap did no better than predicting no change. There were too few cases to judge dielectric constant κ. No formation energy or thermal conductivity was compared.", "properties": {"density": {"bar": "met", "least_change_taken_as_resolved": "10%"}, "Young's modulus": {"bar": "missed, with an error in a change of 20%, against a bar of 13% and 44% for predicting no change", "least_change_taken_as_resolved": "22%"}, "refractive index": {"bar": "missed, with an error in a change of 11%, against a bar of 3.5% and 22% for predicting no change", "least_change_taken_as_resolved": "13%"}, "mean bond length": {"bar": "missed, with an error in a change of 2.7% among films, against a bar of 2% and 22% for predicting no change", "least_change_taken_as_resolved": "4%"}, "mean coordination number": {"bar": "missed, with an error in a change of 13% (15% among films), against a bar of 10% and 69% for predicting no change", "least_change_taken_as_resolved": "17%"}}, "failed": {"Tauc gap, between like materials": "an error in a change of 29%, against a bar of 9% and 24% for predicting no change"}}, "remarks": ["Tauc's line is fitted to the cells' mean r²SCAN spectrum of independent electrons, raised by that much, where α is 100,000 to 400,000 cm⁻¹."], "density_g_per_cm3": {"mean": 3.574, "standard_error": 0.015, "cells": 6}, "youngs_modulus_gpa": {"mean": 12.068, "standard_error": 0.333, "cells": 6}, "refractive_index": {"mean": 2.283, "standard_error": 0.009, "cells": 4}, "static_dielectric_constant": {"mean": 6.879, "standard_error": 0.125, "cells": 4}, "tauc_gap_ev": {"mean": 1.916, "standard_error": 0.066, "cells": 4}, "mean_coordination": {"mean": 2.547, "standard_error": 0.004, "cells": 6}, "mean_bond_length_angstrom": {"mean": 2.32, "standard_error": 0.0, "cells": 6}, "formation_energy_ev_per_atom": {"mean": -0.179, "standard_error": 0.003, "cells": 6}, "reuss_lower_bound_on_youngs_modulus_gpa": 9.774, "neighbours": {"Ge": {"S": {"number": 1.525, "median_distance_angstrom": 2.24}, "Se": {"number": 2.469, "median_distance_angstrom": 2.379}}, "S": {"Ge": {"number": 1.647, "median_distance_angstrom": 2.24}, "S": {"number": 0.053, "median_distance_angstrom": 2.079}, "Se": {"number": 0.3, "median_distance_angstrom": 2.208}}, "Se": {"Ge": {"number": 1.389, "median_distance_angstrom": 2.379}, "S": {"number": 0.156, "median_distance_angstrom": 2.208}, "Se": {"number": 0.472, "median_distance_angstrom": 2.353}}}, "spectrum": {"note": "Near and below the gap it includes the defect states that so fast a quench leaves.", "photon_energy_ev": [0.9, 1.4, 1.9, 2.4, 2.9, 3.4, 3.9, 4.4, 4.9], "epsilon_2": [0.0, 0.003, 0.154, 0.661, 1.966, 3.685, 4.569, 4.51, 4.616]}, "notes_on_the_results": {"remarks": ["HSE06's highest filled and lowest empty levels at Γ, which may be a defect's, lie 2.31, 1.54, 1.44, 1.91 eV apart in the cells. It puts the six levels on each side of the gap 0.64 eV further apart, on average, than r²SCAN does.", "The cells' own indices are 2.268, 2.308, 2.282, 2.276, and those cells' mean density is 3.577 g/cm³."]}, "run_times": ["melt and quench on a learned NEP in LAMMPS, and an anneal on PET-MAD-S 1.6, 6 runs (100 atoms): 729 to 767 s each on 4 vCPUs (Intel Xeon).", "r²SCAN+rVV10 relaxation in VASP, 6 runs (100 atoms): 527 to 2,595 s each on 16 vCPUs (AMD EPYC, Intel Xeon).", "r²SCAN response to a field in VASP, 4 runs (100 atoms): 2,107 to 4,381 s each on 16 vCPUs (AMD EPYC, Intel Xeon).", "r²SCAN+rVV10 force constants in VASP, 4 runs (100 atoms): 583 to 1,282 s each on 16 vCPUs (AMD EPYC, Intel Xeon).", "r²SCAN+rVV10 elastic constants in VASP, 6 runs (100 atoms): 1,134 to 1,861 s each on 16 vCPUs (AMD EPYC).", "HSE06 levels in VASP, 4 runs (100 atoms): 158 to 220 s each on 16 vCPUs (AMD EPYC, Intel Xeon).", "r²SCAN optical spectrum in VASP, 4 runs (100 atoms): 416 to 728 s each on 16 vCPUs (AMD EPYC, Intel Xeon)."]}